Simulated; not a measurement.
{"title": "HF breaking the Si–N back bond of (*N)₂SiF₂, with NH₃ as the proton's relay, on amorphous Si₃N₄ with 4.3 NH₂ and 4.3 NH per nm² (after 1 HF), at site 1", "sort": "cleavage of a back bond", "process": "chemical etching, by neutral molecules or atoms in a vacuum, with no ions, light or solvent", "equation": "(*N)₂SiF₂ + HF(g) + NH₃(g) → (*N)SiF₃ + *NH + NH₃(g)", "notation": "A star marks an atom that is bound to the rest of the solid, a dot a dangling bond, and (g) one molecule or atom in the gas.", "surface": "amorphous Si₃N₄ with 4.3 NH₂ and 4.3 NH per nm². On the reacting Si atom, F took the place of NH₂. The surface had already been through (*N)₃SiF + HF(g) → (*N)₂SiF₂ + *NH. Each earlier step gave the lowest such product that a search found, whatever its barrier. The values are those of this slab's site 1 alone, and a glass's other sites can differ widely, even with the same formula.", "molecules": ["HF, hydrogen fluoride", "NH₃, ammonia"], "series": [{"series": "A molecule breaks one of a surface atom's bonds (the etchant: HF; the surface: amorphous Si₃N₄ with 4.3 NH₂ and 4.3 NH per nm²; the site: 1; the bond: to *N (a back bond); the atom's end groups: F₂; the atom's bonds to the solid: 2; the earlier steps: 1 × HF)", "what_changes": "the proton's relay", "here": "NH₃"}, {"series": "A molecule breaks one of a surface atom's bonds (the etchant: HF; the proton's relay: NH₃; the atom's end groups: F₂; the atom's bonds to the solid: 2; the earlier steps: 1 × HF; the kind of bond: one to the solid)", "what_changes": "the surface and its site, and where an atom has unlike bonds the one that breaks", "here": "amorphous Si₃N₄ with 4.3 NH₂ and 4.3 NH per nm²; site 1; (*N)₂SiF₂; bond to *N (a back bond)"}, {"series": "A molecule breaks one of a surface atom's bonds (the etchant: HF; the proton's relay: NH₃; the surface: amorphous Si₃N₄ with 4.3 NH₂ and 4.3 NH per nm²; the site: 1; the atom's end groups at first: F; the kind of bond: one to the solid; the earlier steps' gas: HF)", "what_changes": "the number of earlier steps on that atom", "here": "1, (*N)₂SiF₂, bond to *N (a back bond)"}], "method": {"slab": "The slab was cut from a glass that learned NEP potentials quenched from the melt, and that r²SCAN+rVV10 relaxed to zero stress. Its lower part is held, and the cut bonds there are capped with H. The learned PET-MAD-S 1.6 annealed both the glass and the slab's top, and r²SCAN+rVV10 then chose among several forms. For this record DFT relaxed all but the 39 held atoms of the slab's 105 (Si₃₁N₄₅H₂₇F₂), in a periodic cell of 10.73 by 10.87 Å at 87° (1.16 nm²) that is 25 Å high. The cell's sides and the held atoms' places were set beforehand, with our DFT code, another plane-wave PAW code.", "dft": "Plane-wave PAW DFT in VASP 6.6.1, with a cutoff of 500 eV, the Γ point alone, Gaussian smearing of 0.01 eV and a dipole correction. Each gas is one molecule in a box, at the same cutoff. The PAW datasets are VASP's F_GW_new, H_GW, N_GW_new and Si, whose projectors are applied in real space on slabs. Structures were converged on r²SCAN+rVV10's own forces, to 0.03 eV/Å unless a doubt says otherwise, by our optimiser, in which a learned potential only chooses the next point. Each energy is then a single point from a fresh start, with its total moment held at a whole number. Where a closed shell on a slab had orbitals that polarise easily, or a narrow gap, a start with opposed moments was tried too, and a triplet if that won, if the gap was narrow or, in r²SCAN+rVV10, if one atom had filled and empty levels close together. A molecule with a small gap was tried at other total moments. Other methods began from r²SCAN+rVV10's moments, and on a slab kept an open shell's total. The lowest state is given, and that search can miss a lower one. The values in HSE06-D3(BJ), rev-vdW-DF2 and RPBE are such single points on r²SCAN+rVV10's structures, and not those methods' own minima or saddles. RPBE has no dispersion term, so can put a state that dispersion binds, as it does a large adsorbed molecule, far too high. Short launches in RPBE start each run, seed its spins, and print the charges of r²SCAN+rVV10's orbitals, which they then hold still. Their energies and forces, of which VASP can warn, aren't used. HSE06's exact exchange is on VASP's coarser grid (PRECFOCK = Fast), which by an estimate puts about 1% of such cases off by 0.02 to 0.05 eV, or over 10% of a small value.", "search": "Paths were searched with the potential PET-MAD (PET-MAD-S 1.6, learned from r²SCAN without spin), with D3(BJ) added. From 2 choices of reacting atoms it relaxed 162 poses with the bonds half made, tried to climb from 13 of them to saddles, and drove the bonds from 16 other starts, and found 4 paths, repeats included. 4 of the lowest paths were then tried in DFT. The record gives one that runs downhill from the gas if there is one, and otherwise the lowest, preferring those without side reactions. Each saddle has a negative curvature in DFT, and was followed down on both sides. A lower path, or another reaction altogether, may exist. Any barrier between the gas and the path's start wasn't searched for in DFT. Beside those counts, a second search from 33 new starts, with another learned potential, offered DFT two further paths. The lowest product was also sought by a second search, from new starts. Adsorbed forms were then sought again, by 350 relaxations on PET-MAD, this time also keeping those in which a proton passes to a base. Some began on the nearby NH₂ groups, which was only tried for hydrogen halides. DFT relaxed 3 of the new forms.", "zero_point_terms": "They are harmonic, from the vibrations of 13 atoms at and around the reacting bonds, with all the others held. DFT's are from central differences of 0.03 Å, which soften the turning of an X–H, so that a free H₂'s or HF's reads up to about 200i cm⁻¹. "}, "known_errors": ["Where 17 saddles from the same search were set against experiments, mostly for small molecules on silicon and metals, r²SCAN+rVV10's energy from the gas was off by 0.38 eV on average (70% of their mean size), and too low in 16. Against seven measured activation energies of eliminations from silanes, halodisilanes and germanes in the gas, r²SCAN+rVV10 with zero-point terms was off by 0.18 eV on average (8%), and missed our mark on the changes between like reactions (0.28 eV off, or about 100% of their mean size). On those molecules ωB97M-V (7%) and CCSD(T) (5%) met our marks. The highest step of one atom's removal didn't predict the measured activation energies of eight whole etches of Si and SiO₂, and missed our mark. Three of those, all by halogens or their atoms, had a stage for which no path to a stable product was found, and the other five were off by 0.8 eV on average (about 80%). These checks, and any counts of repeated searches, are from calculations in our DFT code, another code. The quickest 26 of 28 steps that were searched afresh in both codes had the same sort of outcome, though in one a search found only a part of the path. Their r²SCAN+rVV10 barriers and other energies differed by a mean 0.018 eV (under 2%), and by at most 0.05 eV but for two reaction energies (0.13 and 0.28 eV), whose searches probably found different products. The other 2 weren't compared.", "In a random 44 steps with a whole barrier, a harder search from another seed moved that by a mean 0.04 eV (3%), and lowered no highest saddle by over 0.05 eV, but in two it found only a barrier 0.3 or 0.5 eV (5 or 48%) higher. Of eight with a partial or stray path, it lowered one by 1.05 eV (75% of those barriers' mean). Of 11 with no barrier, it gave a saddle in one. ", "Energies are electronic ones, extrapolated to no smearing, with no zero-point, thermal or entropy terms and no spin–orbit coupling. They hold for this slab and coverage, and the slab's size wasn't varied for this case.", "A lower adsorbed form may still lie nearby. ", "A surface that earlier steps prepared may not be in its lowest form. "], "doubts": ["This is one patch of 1.2 nm² of one glass, whose sites differ from each other and from other patches'. Its top has tetrahedra that share an edge, which may be unusually reactive.", "Some of these results are doubtful; see the notes after them."], "reacting_bonds": {"mechanism_searched": "The reacting Si atom gains F, and the N atom from which it parts gains H. The proton goes by way of NH₃, which takes it and gives up one of its own.", "site_and_mechanism": "by a relay", "bonds_to_form": ["Si71–F106", "N108–H107", "N70–H109"], "bonds_to_break": ["F106–H107", "N108–H109", "Si71–N70"]}, "outcome": "Three saddles were found on the path.", "values": [{"quantity": "barrier", "definition": "The energy of saddle 2 less that of the adsorbed complex. It's the path's largest rise from a minimum to a later saddle. The path itself starts 0.22 eV above the latter, and no barrier between those two was calculated.", "eV": {"r²SCAN+rVV10": 0.98, "HSE06-D3(BJ)": 1.08, "rev-vdW-DF2": 1.0, "RPBE": 1.13}, "agreement": "The slab's 3 methods with dispersion span 0.10 eV, or 10% of r²SCAN+rVV10's value.", "zero_point_term_to_add_eV": {"r²SCAN+rVV10": -0.03}}, {"quantity": "saddle's energy from the gas", "definition": "The energy of saddle 2 less that of the reactants apart. It's negative where the saddle lies below the gas's level.", "eV": {"r²SCAN+rVV10": -0.37, "HSE06-D3(BJ)": -0.16, "rev-vdW-DF2": -0.25, "RPBE": 0.67}, "agreement": "The slab's 3 methods with dispersion agree on the sign, and span 0.21 eV, or 57% of r²SCAN+rVV10's value. RPBE, without dispersion, has the opposite sign to r²SCAN+rVV10.", "zero_point_term_to_add_eV": {"r²SCAN+rVV10": 0.12}}, {"quantity": "reverse barrier", "definition": "The energy of saddle 2 less that of the path's end. It's the largest such rise on the way back from the path's end.", "eV": {"r²SCAN+rVV10": 0.91, "HSE06-D3(BJ)": 0.94, "rev-vdW-DF2": 0.79, "RPBE": 1.13}, "agreement": "The slab's 3 methods with dispersion span 0.15 eV, or 16% of r²SCAN+rVV10's value.", "zero_point_term_to_add_eV": {"r²SCAN+rVV10": -0.07}}, {"quantity": "adsorption energy", "definition": "The energy of the adsorbed complex less that of the reactants apart. It's negative where the gas binds, before it reacts. Only places near the reacting sites were searched.", "eV": {"r²SCAN+rVV10": -1.35, "HSE06-D3(BJ)": -1.23, "rev-vdW-DF2": -1.25, "RPBE": -0.46}, "agreement": "The slab's 3 methods with dispersion agree on the sign, and span 0.12 eV, or 9% of r²SCAN+rVV10's value. RPBE, without dispersion, has the same sign as r²SCAN+rVV10.", "zero_point_term_to_add_eV": {"r²SCAN+rVV10": 0.15}}, {"quantity": "reaction energy", "definition": "The energy of the products apart less that of the reactants apart. It's negative where the step releases energy. The surface after was relaxed from this path's end, and may not be in its lowest form.", "eV": {"r²SCAN+rVV10": -0.97, "HSE06-D3(BJ)": -0.82, "rev-vdW-DF2": -0.77, "RPBE": -0.49}, "agreement": "The slab's 3 methods with dispersion agree on the sign, and span 0.20 eV, or 21% of r²SCAN+rVV10's value. RPBE, without dispersion, has the same sign as r²SCAN+rVV10.", "zero_point_term_to_add_eV": {"r²SCAN+rVV10": 0.12}}, {"quantity": "reaction energy to the lowest product found", "definition": "The same equation's energy, to the lowest product of a separate search over sites and conformers, which a learned potential proposed and DFT relaxed. No path to that product was calculated. This case's series take this value. Its route or site: by a relay. In it N66 is bonded to H109, Si63 and Si51; Si71 is bonded to F103, F104, F106 and N70; F106 is bonded to Si71; H109 is bonded to N66.", "eV": {"r²SCAN+rVV10": -1.5, "HSE06-D3(BJ)": -1.39, "rev-vdW-DF2": -1.33, "RPBE": -1.25}, "agreement": "The slab's 3 methods with dispersion agree on the sign, and span 0.17 eV, or 11% of r²SCAN+rVV10's value. RPBE, without dispersion, has the same sign as r²SCAN+rVV10."}, {"quantity": "reaction energy before anything leaves", "definition": "The energy of the path's end less that of the reactants apart.", "eV": {"r²SCAN+rVV10": -1.28, "HSE06-D3(BJ)": -1.1, "rev-vdW-DF2": -1.05, "RPBE": -0.46}, "agreement": "The slab's 3 methods with dispersion agree on the sign, and span 0.23 eV, or 18% of r²SCAN+rVV10's value. RPBE, without dispersion, has the same sign as r²SCAN+rVV10.", "zero_point_term_to_add_eV": {"r²SCAN+rVV10": 0.18}}, {"quantity": "desorption energy of what leaves", "definition": "The energy of the products apart less that of the path's end. It includes the surface's relaxation afterwards, and no barrier to it was searched for. In r²SCAN+rVV10 its surface after the step lies 0.52 eV above the lowest product found, so a better way to the gas may need up to that much less.", "eV": {"r²SCAN+rVV10": 0.31, "HSE06-D3(BJ)": 0.28, "rev-vdW-DF2": 0.27, "RPBE": -0.03}, "agreement": "The slab's 3 methods with dispersion agree on the sign, and span 0.04 eV, or 13% of r²SCAN+rVV10's value.", "zero_point_term_to_add_eV": {"r²SCAN+rVV10": -0.06}}], "rate_constants": {"about": "log₁₀ of rates in s⁻¹ over one saddle at one site, by harmonic transition-state theory. Each takes its method's energies, and r²SCAN+rVV10's quantum vibrations of the atoms that the zero-point terms cover, with those under 50 cm⁻¹ raised to that. The spread is that of the methods with dispersion. It isn't the whole error, since tunnelling, other paths, anharmonic motion and the other atoms' entropy are left out. None is given where a barrier is too low for the theory, or from a molecule that the method binds by under 3kT. They haven't been checked against measurements, and aren't rates of growth or etching.", "tables": [{"of": "From the adsorbed complex over saddle 2. The molecule can desorb instead, so this doesn't rank gases by how readily they react.", "rates": [{"celsius": 25, "log10_per_second": {"r²SCAN+rVV10": -3.8, "HSE06-D3(BJ)": -5.3, "rev-vdW-DF2": -4.0, "RPBE": -6.3}, "spread_in_decades": 1.5}, {"celsius": 250, "log10_per_second": {"r²SCAN+rVV10": 3.2, "HSE06-D3(BJ)": 2.3, "rev-vdW-DF2": 3.1, "RPBE": 1.8}, "spread_in_decades": 0.9}, {"celsius": 600, "log10_per_second": {"r²SCAN+rVV10": 7.0, "HSE06-D3(BJ)": 6.4, "rev-vdW-DF2": 6.9, "RPBE": 6.1}, "spread_in_decades": 0.6}]}, {"of": "Backwards from the path's end over saddle 2. The molecule can desorb instead, so this doesn't rank gases by how readily they react.", "rates": [{"celsius": 25, "log10_per_second": {"r²SCAN+rVV10": -2.6, "HSE06-D3(BJ)": -3.1, "rev-vdW-DF2": -0.5, "RPBE": null}, "spread_in_decades": 2.6}, {"celsius": 250, "log10_per_second": {"r²SCAN+rVV10": 3.4, "HSE06-D3(BJ)": 3.1, "rev-vdW-DF2": 4.6, "RPBE": null}, "spread_in_decades": 1.5}, {"celsius": 600, "log10_per_second": {"r²SCAN+rVV10": 6.6, "HSE06-D3(BJ)": null, "rev-vdW-DF2": null, "RPBE": null}}]}]}, "notes": ["Where two minima follow each other on the path, the saddle between them wasn't located. They can differ in conformation or in bonding."], "states": {"about": "All of these are r²SCAN+rVV10's, unless a key names another method. An atom's number is its place in the cell, and a bonded neighbour is any atom within about 1.3 times the sum of the covalent radii, which at a saddle can be a mere contact. Energies count from the surface before the step, with any arriving gas far away. An imaginary wavenumber is from DFT's curvature along a direction that the optimiser's model gave, so its size is roughly a lower limit. Stiff vibrations are the harmonic ones above 1300 cm⁻¹, of the atoms around the reacting bonds alone. A slab's gap and edges are those of the whole thin slab at its k-points, surface states and underside included, so they aren't the material's own. Where a molecule has no bound empty level, its LUMO is a state of its box. The dipole is the whole cell's, and is positive where its positive end is on top. Bader's charges are from VASP's smooth valence density, in basins that critic2 found, and in tests lay up to 0.23 e from those of our DFT code (about 6% of Si's, and 10% of H's). ", "in_order": [{"state": "the surface before the step", "is": "a minimum", "lengths_Å": {"Si71–N70": 1.71}, "bonded_neighbours_Å": {"N70": "Si71 1.71, Si69 1.74, Si60 1.78", "Si71": "F104 1.59, F103 1.60, N70 1.71, N66 1.73"}, "bader_charges_e": {"N70": -2.31, "Si71": 3.19}, "gap_eV": {"r²SCAN+rVV10": 3.9, "HSE06-D3(BJ)": 4.6}, "band_edges_from_the_vacuum_eV": {"r²SCAN+rVV10": {"highest_filled": -5.0, "lowest_empty": -1.09}, "HSE06-D3(BJ)": {"highest_filled": -5.65, "lowest_empty": -1.05}}, "dipole_e_Å": 0.17}, {"state": "the first arriving gas", "is": "a molecule of HF", "lengths_Å": {"F106–H107": 0.92}, "stiff_vibrations_per_cm": [4055], "bonded_neighbours_Å": {"F106": "H107 0.92", "H107": "F106 0.92"}, "bader_charges_e": {"F106": -0.77, "H107": 0.77}, "homo_lumo_gap_eV": {"r²SCAN+rVV10": 9.72, "HSE06-D3(BJ)": 10.73}}, {"state": "the second arriving gas", "is": "a molecule of NH₃", "lengths_Å": {"N108–H109": 1.01}, "stiff_vibrations_per_cm": [1663, 1665, 3449, 3570, 3574], "bonded_neighbours_Å": {"N108": "H110 1.01, H109 1.01, H111 1.01", "H109": "N108 1.01"}, "bader_charges_e": {"N108": -1.23, "H109": 0.41}, "homo_lumo_gap_eV": {"r²SCAN+rVV10": 6.21, "HSE06-D3(BJ)": 6.75}}, {"state": "the adsorbed complex", "is": "a minimum off the path, the lowest that was found with the gas whole, which may lie at another site", "energy_eV": -1.35, "lengths_Å": {"N108–H107": 1.36, "F106–H107": 1.08, "N108–H109": 1.03, "F106–H88": 1.84, "H109–N97": 2.05}, "stiff_vibrations_per_cm": [1380, 1410, 1543, 1643, 1671, 3244, 3454, 3541], "bonded_neighbours_Å": {"H88": "N67 1.03", "N97": "H99 1.01, H98 1.01, Si63 1.74", "F106": "H107 1.08", "H107": "F106 1.08", "N108": "H111 1.01, H110 1.02, H109 1.03", "H109": "N108 1.03"}, "bader_charges_e": {"H88": 0.51, "N97": -1.63, "F106": -0.81, "H107": 0.67, "N108": -1.3, "H109": 0.5, "sum over the atoms from the gas": -0.04}, "gap_eV": {"r²SCAN+rVV10": 4.03, "HSE06-D3(BJ)": 4.77}, "dipole_e_Å": 0.06}, {"state": "the path's start", "is": "a minimum", "energy_eV": -1.14, "lengths_Å": {"Si71–F106": 5.74, "N108–H107": 1.49, "N70–H109": 2.88, "F106–H107": 1.01, "N108–H109": 1.02, "Si71–N70": 1.71}}, {"state": "saddle 1", "is": "a saddle", "energy_eV": -0.44, "lengths_Å": {"Si71–F106": 2.05, "N108–H107": 1.22, "N70–H109": 2.57, "F106–H107": 1.21, "N108–H109": 1.03, "Si71–N70": 1.73}, "angles_deg": {"H107–F106–Si71": 102, "N70–Si71–F106": 83, "F106–H107–N108": 172, "H109–N108–H107": 108, "N108–H109–N70": 105, "Si71–N70–H109": 105}, "imaginary_wavenumber_per_cm": 232, "stiff_vibrations_per_cm": [1359, 1468, 1589, 1667, 1707, 3285, 3462, 3550], "bonded_neighbours_Å": {"N70": "Si71 1.73, Si69 1.73, Si60 1.75", "Si71": "F104 1.60, F103 1.63, F106 2.05, N70 1.73, N66 1.82", "F106": "H107 1.21, Si71 2.05", "H107": "F106 1.21, N108 1.22", "N108": "H110 1.01, H111 1.02, H109 1.03, H107 1.22", "H109": "N108 1.03"}, "bader_charges_e": {"N70": -2.31, "Si71": 3.21, "F106": -0.81, "H107": 0.64, "N108": -1.3, "H109": 0.51}, "gap_eV": {"r²SCAN+rVV10": 3.85, "HSE06-D3(BJ)": 4.48}, "dipole_e_Å": 0.29}, {"state": "intermediate 1", "is": "a minimum", "energy_eV": -0.53, "lengths_Å": {"Si71–F106": 1.77, "N108–H107": 1.06, "N70–H109": 2.58, "F106–H107": 1.59, "N108–H109": 1.04, "Si71–N70": 1.76}}, {"state": "intermediate 2", "is": "a minimum", "energy_eV": -0.43, "lengths_Å": {"Si71–F106": 1.7, "N108–H107": 1.02, "N70–H109": 1.82, "F106–H107": 2.69, "N108–H109": 1.07, "Si71–N70": 1.79}}, {"state": "saddle 2", "is": "a saddle", "energy_eV": -0.37, "lengths_Å": {"Si71–F106": 1.69, "N108–H107": 1.01, "N70–H109": 1.35, "F106–H107": 2.61, "N108–H109": 1.27, "Si71–N70": 1.84}, "angles_deg": {"H107–F106–Si71": 120, "N70–Si71–F106": 88, "F106–H107–N108": 83, "H109–N108–H107": 109, "N108–H109–N70": 173, "Si71–N70–H109": 99}, "imaginary_wavenumber_per_cm": 712, "stiff_vibrations_per_cm": [1540, 1557, 1664, 1680, 3364, 3512, 3561], "bonded_neighbours_Å": {"N70": "H109 1.35, Si69 1.78, Si60 1.80, Si71 1.84", "Si71": "F104 1.62, F103 1.65, F106 1.69, N70 1.84, N66 1.90", "F106": "Si71 1.69", "H107": "N108 1.01", "N108": "H107 1.01, H111 1.02, H110 1.02, H109 1.27", "H109": "N108 1.27, N70 1.35"}, "bader_charges_e": {"N70": -2.19, "Si71": 3.22, "F106": -0.86, "H107": 0.47, "N108": -1.26, "H109": 0.53}, "gap_eV": {"r²SCAN+rVV10": 3.71, "HSE06-D3(BJ)": 4.35}, "dipole_e_Å": 0.32}, {"state": "intermediate 3", "is": "a minimum", "energy_eV": -0.6, "lengths_Å": {"Si71–F106": 1.67, "N108–H107": 1.02, "N70–H109": 1.04, "F106–H107": 2.36, "N108–H109": 2.02, "Si71–N70": 1.92}}, {"state": "saddle 3", "is": "a saddle", "energy_eV": -0.49, "lengths_Å": {"Si71–F106": 1.65, "N108–H107": 1.01, "N70–H109": 1.03, "F106–H107": 2.57, "N108–H109": 2.31, "Si71–N70": 2.17}, "angles_deg": {"H107–F106–Si71": 146, "N70–Si71–F106": 77, "F106–H107–N108": 91, "H109–N108–H107": 91, "N108–H109–N70": 146, "Si71–N70–H109": 94}, "stiff_vibrations_per_cm": [1651, 1654, 3313, 3420, 3542, 3561], "bonded_neighbours_Å": {"N70": "H109 1.03, Si69 1.79, Si60 1.81, Si71 2.17", "Si71": "F104 1.60, F106 1.65, F103 1.66, N66 1.79, N70 2.17", "F106": "Si71 1.65", "H107": "N108 1.01", "N108": "H107 1.01, H110 1.02, H111 1.02", "H109": "N70 1.03"}, "bader_charges_e": {"N70": -2.01, "Si71": 3.19, "F106": -0.85, "H107": 0.43, "N108": -1.27, "H109": 0.49}, "gap_eV": {"r²SCAN+rVV10": 3.84, "HSE06-D3(BJ)": 4.6}, "dipole_e_Å": 0.11}, {"state": "the path's end", "is": "a minimum", "energy_eV": -1.28, "lengths_Å": {"Si71–F106": 1.59, "N108–H107": 1.01, "N70–H109": 1.02, "F106–H107": 3.47, "N108–H109": 2.33, "Si71–N70": 3.26}, "stiff_vibrations_per_cm": [1655, 1666, 3402, 3439, 3531, 3567], "bonded_neighbours_Å": {"N70": "H109 1.02, Si69 1.70, Si60 1.74", "Si71": "F104 1.58, F106 1.59, F103 1.60, N66 1.69", "F106": "Si71 1.59", "H107": "N108 1.01", "N108": "H107 1.01, H111 1.02, H110 1.02", "H109": "N70 1.02"}, "bader_charges_e": {"N70": -2.02, "Si71": 3.23, "F106": -0.85, "H107": 0.42, "N108": -1.29, "H109": 0.49}, "gap_eV": {"r²SCAN+rVV10": 3.87, "HSE06-D3(BJ)": 4.54}, "dipole_e_Å": 0.29}, {"state": "the surface after the step", "is": "a minimum", "lengths_Å": {"Si71–F106": 1.6, "N70–H109": 1.01, "Si71–N70": 3.27}, "stiff_vibrations_per_cm": [3572], "bonded_neighbours_Å": {"N70": "H109 1.01, Si69 1.70, Si60 1.74", "Si71": "F104 1.58, F103 1.59, F106 1.60, N66 1.70", "F106": "Si71 1.60", "H109": "N70 1.01"}, "bader_charges_e": {"N70": -2.0, "Si71": 3.23, "F106": -0.85, "H109": 0.47}, "gap_eV": {"r²SCAN+rVV10": 3.91, "HSE06-D3(BJ)": 4.6}, "band_edges_from_the_vacuum_eV": {"r²SCAN+rVV10": {"highest_filled": -4.96, "lowest_empty": -1.05}, "HSE06-D3(BJ)": {"highest_filled": -5.59, "lowest_empty": -0.99}}, "dipole_e_Å": 0.2}, {"state": "the leaving gas", "is": "a molecule of NH₃", "lengths_Å": {"N108–H107": 1.01}, "stiff_vibrations_per_cm": [1663, 1664, 3448, 3568, 3572], "bonded_neighbours_Å": {"H107": "N108 1.01", "N108": "H107 1.01, H111 1.01, H110 1.01"}, "bader_charges_e": {"H107": 0.41, "N108": -1.22}, "homo_lumo_gap_eV": {"r²SCAN+rVV10": 6.21, "HSE06-D3(BJ)": 6.75}}]}, "structures": {"about": "Positions in Å of the reacting groups and the atoms that hold them, with the vacuum along +z. The minima and saddles are r²SCAN+rVV10's. The slab is periodic in its plane, so two bonded atoms may be printed a cell apart.", "the path's start": "Si60 4.44 10.66 12.24; N66 2.91 13.53 12.64; Si69 2.18 9.42 12.89; N70 3.16 10.75 13.45; Si71 2.79 12.36 13.91; F103 3.85 12.77 15.03; F104 1.40 12.40 14.67; F106 2.13 6.91 15.85; H107 2.92 7.54 15.75; N108 4.07 8.47 15.59; H109 4.45 8.47 14.65; H110 4.81 8.21 16.23; H111 3.81 9.44 15.79", "saddle 1": "Si60 4.44 10.68 12.21; N66 2.88 13.48 12.67; Si69 2.20 9.44 12.89; N70 3.18 10.78 13.41; Si71 2.83 12.34 14.09; F103 4.06 13.07 14.87; F104 1.36 12.65 14.61; F106 2.87 11.31 15.86; H107 3.98 10.83 15.84; N108 5.12 10.41 15.68; H109 5.12 9.86 14.81; H110 5.49 9.86 16.44; H111 5.73 11.21 15.52", "saddle 2": "Si60 4.50 10.68 12.17; N66 2.87 13.44 12.66; Si69 2.23 9.43 12.86; N70 3.28 10.73 13.49; Si71 2.82 12.35 14.22; F103 4.13 13.16 14.80; F104 1.26 12.74 14.45; F106 2.75 11.59 15.72; H107 4.25 9.50 16.21; N108 4.79 9.87 15.44; H109 4.00 10.23 14.51; H110 5.48 9.19 15.10; H111 5.26 10.71 15.76", "saddle 3": "Si60 4.54 10.66 12.17; N66 2.89 13.48 12.64; Si69 2.21 9.41 12.84; N70 3.28 10.70 13.47; Si71 2.97 12.70 14.25; F103 3.82 13.98 14.87; F104 1.44 12.69 14.70; F106 3.55 11.86 15.55; H107 5.23 10.09 16.35; N108 5.73 10.14 15.46; H109 3.74 10.36 14.32; H110 6.50 9.48 15.50; H111 6.11 11.08 15.41", "the path's end": "Si60 4.47 10.63 12.25; N66 3.01 13.79 12.79; Si69 2.20 9.31 12.91; N70 3.26 10.51 13.49; Si71 3.17 13.61 14.46; F103 3.81 14.87 15.22; F104 1.85 13.17 15.21; F106 4.26 12.54 14.92; H107 5.26 9.74 16.68; N108 5.52 9.90 15.71; H109 3.63 10.37 14.43; H110 6.26 9.24 15.48; H111 5.89 10.84 15.66"}, "notes_on_the_results": {"doubts": ["Another proposed path, which might be lower, came to nothing in DFT. It reacted in another way first."]}, "run_times": ["r²SCAN+rVV10 relaxation in VASP, with the learned potential PET-MAD choosing the steps (103 atoms): 862 s on 16 vCPUs (AMD EPYC).", "r²SCAN+rVV10 single point in VASP, after a rough start in RPBE, 28 runs (103 to 111 atoms): 117 to 487 s each on 32 vCPUs (AMD EPYC, Intel Xeon).", "search for the lowest product with the learned potential PET-MAD and D3(BJ), 3 runs (105 to 111 atoms): 334 to 853 s each on 16 vCPUs (AMD EPYC, Intel Xeon).", "r²SCAN+rVV10 relaxation in VASP, with the learned potential PET-MAD choosing the steps, 19 runs (103 to 111 atoms): 184 to 653 s each on 32 vCPUs (AMD EPYC, Intel Xeon).", "r²SCAN+rVV10 relaxation of a molecule in VASP, with the learned potential PET-MAD choosing the steps, 4 runs (2 to 4 atoms): 81 to 202 s each on 8 vCPUs (AMD EPYC, Intel Xeon).", "r²SCAN+rVV10 single point of a molecule in VASP, after a rough start in RPBE, 4 runs (2 to 4 atoms): 94 to 120 s each on 8 vCPUs (AMD EPYC).", "relaxations with the learned potential PET-MAD and D3(BJ) (105 atoms): 538 s on 8 vCPUs (AMD EPYC).", "search for the step's paths with the learned potential PET-MAD and D3(BJ) (111 atoms): 9,343 s on 16 vCPUs (AMD EPYC).", "starts for a second search with the learned potential PET-MAD and D3(BJ) (111 atoms): 321 s on 8 vCPUs (AMD EPYC).", "searches for saddles and their ends with a learned potential, and not DFT (111 atoms): 188 s on one shared H100.", "single points on a second search's paths with the learned potential PET-MAD and D3(BJ) (111 atoms): 219 s on 4 vCPUs (AMD EPYC).", "r²SCAN+rVV10 search for saddles and their ends in VASP, with the learned potential PET-MAD choosing the steps (111 atoms): 12,139 s on 32 vCPUs (Intel Xeon).", "first guesses at the step's saddles with the learned potential PET-MAD and D3(BJ) (107 atoms): 329 s on 16 vCPUs (AMD EPYC).", "relaxations with a learned potential, and not DFT (107 atoms): 31 s on one shared H100.", "checks of the proposed structures with the learned potential PET-MAD and D3(BJ) (107 atoms): 34 s on 8 vCPUs (AMD EPYC).", "rev-vdW-DF2 single point in VASP, after a rough start in RPBE, 8 runs (105 to 111 atoms): 111 to 184 s each on 16 vCPUs (AMD EPYC).", "RPBE single point in VASP, after a rough start in RPBE, 8 runs (105 to 111 atoms): 85 to 156 s each on 16 vCPUs (AMD EPYC, Intel Xeon).", "HSE06-D3(BJ) single point in VASP, after a rough start in RPBE, 8 runs (105 to 111 atoms): 151 to 374 s each on 32 vCPUs (AMD EPYC, Intel Xeon).", "rev-vdW-DF2 single point of a molecule in VASP, after a rough start in RPBE, 3 runs (2 to 4 atoms): 33 to 37 s each on 8 vCPUs (AMD EPYC).", "RPBE single point of a molecule in VASP, after a rough start in RPBE, 3 runs (2 to 4 atoms): 20 to 25 s each on 8 vCPUs (AMD EPYC).", "HSE06-D3(BJ) single point of a molecule in VASP, after a rough start in RPBE, 3 runs (2 to 4 atoms): 27 to 39 s each on 8 vCPUs (AMD EPYC).", "r²SCAN+rVV10 force constants by finite differences in VASP, 7 runs (105 to 111 atoms): 2,090 to 4,554 s each on 32 vCPUs (AMD EPYC, Intel Xeon).", "r²SCAN+rVV10 force constants by finite differences in VASP, 3 runs (2 to 4 atoms): 263 to 688 s each on 8 vCPUs (AMD EPYC).", "search for adsorbed complexes with the learned potential PET-MAD and D3(BJ), 3 runs (111 atoms): 833 to 1,252 s each on 16 vCPUs (AMD EPYC)."]}